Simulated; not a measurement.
{"formula": "SrHfS3", "space_group": "Pnma", "property": "point defect", "of": {"defect": "Hf on Sr's site"}, "method": {"name": "r²SCAN supercell at one k-point, searched from several starting structures in PBEsol, corrected for its size, and set against HSE06's band edges", "program": "VASP 6.6.1, with our DFT code for the band edges and the permittivity, and pydefect 0.10.1 for the correction", "known_error": "This sort of defect wasn't checked systematically, but donors' levels deeper than 0.1 eV were 0.4 eV from measured ones on average, and anion vacancies' 0.6 eV; formation energies were 0.5 eV off for Schottky and Frenkel pairs, nearly all in halides, and a like calculation of neutral oxygen vacancies was 0.8 eV off."}, "notes": ["Charges from +2 to 0 were calculated, in a supercell of 60 atoms whose images lie 9.8 Å apart. There, at one mean-value k-point, away from Γ, VASP relaxed eleven defect structures with PBEsol, and then, with r²SCAN, the best at each charge that the defect held. A relaxation stops, often at its first step in the second functional, once it is predicted to gain under 4 meV more in the first or 8 meV in the second, and that gain is counted. One that runs out of steps may have up to 50 meV left. The size correction (after Kumagai and Oba) uses a static permittivity of 36 to 40 by axis.", "Only the nearest neighbours are listed, so longer bonds may be left out.", "The remaining notes are on the crystal's structure and ground state.", "The gap in r²SCAN is typically 20 to 30% too narrow, by our tests.", "With spin–orbit coupling a gap in r²SCAN is usually too narrow, so it needn't be nearer the real one than the gap without."], "caution": "Some of these results are doubtful; see the notes after them.", "structure": {"cell": {"a": 7.088, "b": 9.746, "c": 6.741}, "sites": [["Sr", "4c", 0.0768, 0.25, 0.4768], ["Hf", "4a", 0, 0, 0], ["S", "4c", 0.4823, 0.25, 0.5941], ["S", "8d", 0.1981, 0.548, 0.694]], "relaxed_in": "r²SCAN", "starting_structure": "a calculated one from the Materials Project"}, "values": {"host_band_gap_eV": 2.32, "stable_charges": [2, 0], "further_charges_may_be_stable": true, "transition_levels": [{"charges": "+2/0", "above_valence_band_eV": 2.29, "below_conduction_band_eV": 0.04}], "formation_energy_with_fermi_level_at_valence_band_top_eV": {"+2": -2.67, "0": 1.9}, "formation_energy_with_fermi_level_in_mid_gap_eV": -0.35, "growth_for_these_energies": {"favours_the_defect": "most", "chemical_potentials_from_elements_at_0_K_eV": {"Hf": -1.44, "Sr": -2.89}, "in_equilibrium_with": ["solid SrHf₃S₆ from our own calculations"]}, "opposite_growth": {"chemical_potentials_from_elements_at_0_K_eV": {"Hf": -5.52, "Sr": -4.93}, "in_equilibrium_with": ["elemental S", "solid SrS from the Materials Project"], "adds_to_formation_energy_eV": 2.04}}, "ground_state": {"method": "r²SCAN", "program": "our DFT code", "energy_above_hull_meV_per_atom": 7, "magnetic_order": "none"}, "notes_on_the_results": {"notes": ["Aligned by the mean electrostatic potential, HSE06's valence-band top lies 0.35 eV below r²SCAN's, and its conduction-band bottom 0.14 eV above r²SCAN's, whose gap is 1.83 eV with the supercell's settings. These values leave out spin–orbit coupling, which narrows the ground state's gap by 0.11 eV. Unless it is said below, a deep level stays put while those edges move, so its depth changes by that edge's shift.", "The level (+2/0) takes more than one electron at once, but there the charge +1 lies 0.02 eV higher by a hydrogen-like estimate, so near that a negative U isn't shown.", "At a charge of +2, it has 8 S at 2.62 to 3.50 Å, where Sr had 8 S at 2.97 to 3.36 Å. At a charge of 0, it has 6 S at 2.60 to 2.82 Å, where Sr had 8 S at 2.97 to 3.36 Å (of which 3 S are now 4.13 to 4.17 Å away), and lies 1.2 Å off the site.", "Where Hf has a partly filled d or f shell, its levels are less sure, since r²SCAN misplaces such a shell. No run was made at a negative charge, since the search stops where PBEsol shows no level of the defect's own for more electrons, so such a state isn't ruled out.", "With the Fermi level less than 1.34 eV above the valence-band top its energy is below zero, so it would form until it had pushed the Fermi level back.", "The remaining notes are on the crystal's structure and ground state.", "The crystal lies 7 meV per atom above another structure of this formula, one from OQMD in space group Pnma too but with its atoms arranged differently."]}, "run_times": {"this_property": ["Our DFT code, r²SCAN single point (20 atoms, 24 k-points): 33 s on 4 vCPUs (AMD EPYC).", "Our DFT code, HSE06 single point with band energies (20 atoms, 24 k-points, bands at 5 k-points): 4.3 min on 16 vCPUs (AMD EPYC).", "Our DFT code, r²SCAN single point with band energies (20 atoms, 54 k-points, bands at 4 k-points): 37 s on 4 vCPUs (AMD EPYC).", "Our DFT code, r²SCAN DFPT Γ-point phonons, permittivity and Born charges with their ground state (20 atoms, 36 k-points, further k-points of its own for the field's response): 3.1 min on 16 vCPUs (AMD EPYC).", "pydefect, finite-size charge corrections, 10 runs: 2 to 3 s each on 4 vCPUs (AMD EPYC), summing to 21 s.", "Its runs, timed or not, include those on the perfect crystal, and any on an element, but not those behind its hull of competing phases."]}}